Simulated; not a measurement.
{"series": "Capture at the levels of F_O–Mg_Al in α-Al₂O₃", "what_changes": "the charge", "about": "These values are gathered from the members' own records, and the series may have further members that aren't given here. A pair of members is compared in the methods that have both. The methods disagree on it if two put it in opposite orders, each by more than any stated margin, and it's otherwise too close to tell if one is within that margin. Signs are counted likewise. A percentage is null where the mean size is within the margin. Agreement between methods doesn't show that they're right.", "quantities": [{"quantity": "the level above the valence band, in eV", "methods_and_checks": ["DFT, in supercells of 120 to 224 sites, with the screened hybrid HSE06, r²SCAN with 1/ε∞ of exact exchange (DD-r²SCAN), the middle-range hybrid HISS and plain r²SCAN. Each has its own band edges and its own curves, along the line between the two charges' minima. A small v is a vacancy. HSE06's levels passed their lab check, missing 55 measured ones, mostly in Si, Ge and GaN, by 0.13 eV on average (10% of the gap), while HISS's and r²SCAN's failed it. HSE06's differences within a host missed by 0.14 eV, nearly their own mean size, its only three in oxides were about 0.4 eV too shallow, and no gate oxide or silicon nitride was checked."], "members": [{"member": "(+1/0)", "HSE06": 0.31, "DD-r²SCAN": 1.33, "HISS": 0.78}, {"member": "(-1/-2)", "note": "-1 is never the stable charge. Its own record has further notes. In F_O–Mg_Al(-2), F has left its site.", "HSE06": 7.39, "DD-r²SCAN": 8.71, "HISS": 8.21, "r²SCAN": 6.69}], "agreement": {"margin": 0.03, "all methods": {"on_each_member's_sign": {"agree": 2, "disagree": 0}, "on_each_pair's_order": {"agree": 1, "disagree": 0}}, "DD-r²SCAN against HSE06": {"on_each_member's_sign": {"agree": 2, "disagree": 0}, "on_each_pair's_order": {"agree": 1, "disagree": 0}, "mean_difference": 1.17, "mean_absolute_difference_as_percent_of_the_mean_size": 30.4, "mean_absolute_difference_in_changes_between_members_as_percent_of_their_mean_size": 4.2}, "HISS against HSE06": {"on_each_member's_sign": {"agree": 2, "disagree": 0}, "on_each_pair's_order": {"agree": 1, "disagree": 0}, "mean_difference": 0.645, "mean_absolute_difference_as_percent_of_the_mean_size": 16.8, "mean_absolute_difference_in_changes_between_members_as_percent_of_their_mean_size": 4.9}}}, {"quantity": "the mean of the two charges' relaxation energies, in eV", "methods_and_checks": ["DFT, in supercells of 120 to 224 sites, with the screened hybrid HSE06, r²SCAN with 1/ε∞ of exact exchange (DD-r²SCAN), the middle-range hybrid HISS and plain r²SCAN. Each has its own band edges and its own curves, along the line between the two charges' minima. A small v is a vacancy. These missed their lab check: 20 in HSE06, mostly in GaN, were too large by 0.17 eV on average (53% of their mean), as an offset and not a factor, though changes within a host were good to 28%."], "members": [{"member": "(+1/0)", "note": "HSE06's, DD-r²SCAN's and HISS's rest on an extended curve.", "HSE06": 1.31, "DD-r²SCAN": 1.63, "HISS": 1.61}, {"member": "(-1/-2)", "note": "-1 is never the stable charge. Its own record has further notes. In F_O–Mg_Al(-2), F has left its site. HSE06's and r²SCAN's rest on an extended curve.", "HSE06": 2.07, "DD-r²SCAN": 2.2, "HISS": 2.28, "r²SCAN": 2.01}], "agreement": {"margin": 0.03, "all methods": {"on_each_member's_sign": {"agree": 2, "disagree": 0}, "on_each_pair's_order": {"agree": 1, "disagree": 0}}, "DD-r²SCAN against HSE06": {"on_each_member's_sign": {"agree": 2, "disagree": 0}, "on_each_pair's_order": {"agree": 1, "disagree": 0}, "mean_difference": 0.225, "mean_absolute_difference_as_percent_of_the_mean_size": 13.3, "mean_absolute_difference_in_changes_between_members_as_percent_of_their_mean_size": 25.0}, "HISS against HSE06": {"on_each_member's_sign": {"agree": 2, "disagree": 0}, "on_each_pair's_order": {"agree": 1, "disagree": 0}, "mean_difference": 0.255, "mean_absolute_difference_as_percent_of_the_mean_size": 15.1, "mean_absolute_difference_in_changes_between_members_as_percent_of_their_mean_size": 11.8}}}]}